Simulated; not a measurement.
{"material": "amorphous SiO₂/largely crystalline HfO₂ with an oxide layer of 50% Ho and 50% Lu", "family": "dipole layers between amorphous silica and largely crystalline hafnia", "design": {"dopant": "Lu", "codopant": "Ho", "share": 50}, "added_cations_1e14_per_cm2": {"Ho": 3.63, "Lu": 3.63}, "method": "Learned potentials made this structure. NEP89 quenched the two films, and PET-MAD relaxed them, and then, with every mass set to 25 u, melted the middle of the stack at 5000 K, held it at 3200 K for 4.5 ps, cooled it to 1400 K in 9 ps and then to 100 K, and relaxed it. r²SCAN in our DFT code at 500 eV (PAW, Γ point, dipole correction) then relaxed it for up to 12 steps, towards 0.12 eV/Å. Atoms tagged 0 stayed where the potentials put them, and those tagged 2 moved as one body. The undoped stacks' and crystalline oxides' values were calculated beforehand in our DFT code, with the same PAW files. A threshold shift is the vacuum step of a blank, which is the same stack with a layer of HfO₂, less this stack's. The learned potential is poor for open 4f shells, so it melted Y in place of Ho, and only the DFT relaxation tells the two apart. There Ho is trivalent, with its 4f electrons held in the core, so their levels are left out of the gap.", "check_against_measurements": "This method missed its check: for six elements, differences between mean shifts were 0.32 V off, where 0.25 was allowed and predicting no change gives 0.44. That supports a large change's direction, and not its size. The other quantities are unchecked. No measured shift was compared for Ho. No measured shift was compared for Lu.", "limits": "There is no silicon channel, gate metal or fixed charge, and the layer was put at the interface by hand. The potentials have no explicit long-range electrostatics. PET-MAD's energies favour large dipoles more than r²SCAN's do, so it probably exaggerates differences between layers. The slab's free faces can set its gap. The melt's height is fixed by an assumed volume for each oxide, which the added thickness mostly repeats.", "note": "This is one small glass. Its step scatters from glass to glass by 0.6 to 1.2 V, depending on the layer, so only the mean of many is a prediction. A state's shares are as our DFT code divides it among the atoms, and another division would give other shares.", "caution": "Some of these results are doubtful; see the notes after them.", "zero_of_the_shifts": "The blank only adds HfO₂ to HfO₂, which should shift nothing, yet its vacuum step lies 0.26 ± 0.05 V from that of the stack with no layer, for an unknown cause. So the zero of these shifts is unsure by about that much, and those from the blank were mostly more negative than the measured ones. This layer's mean shift is negative from the blank and positive from the stack with no layer, so the calculation doesn't show which way it moves a threshold.", "threshold_shift_of_all_cells_V": {"mean": -0.219, "standard_error": 0.072, "cells": 128, "mean_from_the_stack_with_no_layer": 0.046}, "r2SCAN": {"vacuum_step_hafnia_less_silica_eV": -0.886, "slab_gap_eV": 4.295, "highest_filled_state_shares": {"Si": 0.01, "O": 0.94, "Hf": 0.03, "Ho": 0.0, "Lu": 0.03}, "lowest_empty_state_shares": {"Si": 0.02, "O": 0.53, "Hf": 0.32, "Ho": 0.07, "Lu": 0.05}, "threshold_shift_V": -0.946, "largest_force_left_eV_per_angstrom": 0.084, "dopants": {"Ho": {"effective_coordination_number": 4.83, "oxygen_bond_angstrom": 2.222, "share_of_its_oxygens_on_Si": 0.47, "share_of_its_oxygens_on_Hf": 0.65}, "Lu": {"effective_coordination_number": 4.9, "oxygen_bond_angstrom": 2.192, "share_of_its_oxygens_on_Si": 0.41, "share_of_its_oxygens_on_Hf": 0.53}}, "Si_O_Si_bridges": 41, "oxygens_on_one_Si": 14, "O_O_bonds": 0}, "structure_from_the_learned_potentials": {"cell_angstrom": [10.5, 10.5, 29.0], "elements": "Si O O O O Si O Si O O O O O O O O Si O O O O Si Si O Si Si Si Si O O O O O O O O O Si O O O Si Si O O O Si O Si Si Si Si O O Si O O O O O O O Si Si O O Si Si O Si O O Hf O O O Hf O O Hf O Hf Hf Hf O O O Hf Hf Hf O O O O O O O O O O O Hf O Hf Hf O O O Hf Hf O Hf O Hf O O O O O Hf Hf O O O O O Hf O O O O Hf Hf O Hf O O O O O O O Hf Hf O Ho Lu Ho O Ho Lu O O Lu Ho O O O O O O O O Lu", "tags": "11111001100110100000000001110111011111111100100110011011011010110000000121211111112121121212121212212222112111111121222221222111221221112222122211111111111111111111", "positions_angstrom": [[1.968, 5.809, 18.529], [9.231, 6.102, 11.467], [8.676, 0.933, 11.073], [2.293, 6.256, 12.349], [4.129, 0.117, 10.296], [8.188, 0.898, 6.743], [1.486, 5.811, 5.094], [4.292, 0.528, 11.858], [2.633, 8.647, 11.696], [5.612, 6.841, 7.09], [10.018, 4.666, 8.353], [0.36, 1.935, 11.863], [2.158, 2.592, 17.262], [2.063, 1.444, 7.714], [8.846, 9.004, 10.237], [3.98, 1.221, 5.765], [5.26, 0.381, 6.336], [0.76, 6.857, 7.409], [5.217, 0.581, 7.936], [10.128, 4.132, 5.847], [8.543, 2.496, 7.069], [6.962, 6.324, 7.889], [1.515, 7.2, 6.003], [6.756, 0.891, 5.931], [4.861, 9.972, 9.044], [1.746, 5.06, 11.368], [1.714, 9.962, 11.464], [9.794, 2.048, 10.693], [9.312, 0.175, 5.768], [0.487, 4.51, 12.276], [4.45, 6.893, 10.899], [5.187, 4.368, 10.846], [3.102, 7.544, 6.217], [4.332, 7.395, 13.552], [5.305, 10.202, 12.721], [0.487, 2.945, 19.19], [6.274, 9.399, 9.645], [4.353, 3.616, 11.978], [1.553, 10.34, 9.902], [10.389, 1.706, 9.211], [6.492, 5.822, 9.36], [8.324, 3.273, 14.558], [1.259, 4.335, 5.807], [4.125, 8.691, 8.351], [1.498, 5.495, 9.814], [7.865, 5.227, 7.023], [2.407, 1.551, 6.083], [0.191, 9.703, 12.014], [3.534, 7.382, 12.16], [0.943, 5.465, 8.23], [9.067, 4.085, 7.102], [7.748, 9.146, 9.036], [7.577, 1.843, 14.556], [0.387, 9.993, 7.633], [9.126, 9.954, 11.526], [8.201, 9.461, 12.742], [1.448, 0.438, 5.388], [6.597, 6.193, 12.145], [8.496, 4.118, 13.148], [7.754, 7.709, 8.322], [2.643, 0.575, 12.288], [8.077, 10.421, 8.088], [5.749, 5.884, 10.796], [9.375, 4.582, 11.842], [0.643, 8.482, 5.45], [5.111, 9.277, 6.011], [0.287, 9.986, 6.01], [4.492, 8.036, 6.895], [2.027, 2.975, 5.35], [0.948, 0.635, 8.634], [1.867, 4.512, 7.31], [4.705, 2.073, 11.925], [8.36, 9.721, 22.368], [8.968, 4.121, 17.866], [4.479, 9.714, 23.854], [8.444, 6.204, 20.234], [9.18, 1.006, 19.51], [1.715, 1.048, 14.986], [9.784, 1.419, 17.442], [2.117, 1.677, 19.116], [4.369, 5.857, 15.821], [4.155, 7.957, 19.541], [0.525, 0.959, 23.465], [1.217, 9.111, 18.746], [7.245, 0.972, 22.085], [5.832, 3.265, 19.137], [2.244, 7.408, 18.408], [5.777, 0.967, 23.478], [3.387, 4.15, 16.3], [3.117, 6.205, 22.374], [2.901, 9.477, 20.103], [1.67, 9.707, 23.892], [1.937, 10.411, 17.497], [4.479, 6.208, 23.856], [5.768, 9.353, 19.853], [1.672, 6.204, 23.892], [0.728, 5.586, 19.51], [6.924, 6.22, 23.906], [1.674, 2.706, 23.892], [1.327, 5.275, 17.01], [4.529, 4.464, 21.89], [0.527, 7.957, 23.469], [4.525, 0.962, 21.893], [0.526, 4.457, 23.468], [5.552, 0.869, 19.734], [5.752, 6.49, 19.714], [4.482, 2.716, 23.847], [3.242, 6.195, 20.297], [0.133, 3.294, 17.077], [8.638, 7.987, 16.142], [2.738, 3.762, 11.586], [4.29, 8.029, 15.695], [3.282, 2.804, 20.268], [9.581, 4.539, 19.792], [9.772, 0.971, 21.881], [7.202, 1.071, 18.608], [9.777, 7.966, 21.885], [4.53, 7.956, 21.896], [9.73, 9.72, 23.839], [5.776, 4.467, 23.48], [8.362, 6.22, 22.374], [3.36, 4.878, 18.287], [7.247, 7.968, 22.088], [6.925, 2.718, 23.9], [6.922, 9.718, 23.897], [8.652, 9.806, 15.476], [4.704, 4.708, 19.866], [10.307, 8.735, 17.332], [1.998, 0.957, 22.077], [9.731, 6.215, 23.847], [4.97, 9.961, 15.474], [8.36, 2.721, 22.369], [3.115, 9.708, 22.375], [4.125, 0.964, 18.464], [7.362, 7.897, 19.685], [0.592, 0.3, 19.663], [9.774, 4.469, 21.884], [2.003, 7.956, 22.084], [7.247, 4.474, 22.09], [1.999, 4.456, 22.079], [8.553, 2.751, 20.289], [9.733, 2.717, 23.841], [5.778, 7.964, 23.483], [3.115, 2.708, 22.37], [9.782, 6.983, 14.734], [5.912, 5.576, 14.267], [6.789, 10.372, 14.24], [1.342, 6.3, 14.848], [9.856, 3.132, 15.174], [6.894, 2.911, 17.311], [1.567, 2.472, 13.435], [4.566, 8.163, 17.628], [4.576, 4.16, 13.447], [3.546, 0.845, 16.3], [8.352, 7.32, 12.946], [4.773, 2.736, 16.272], [2.075, 4.13, 14.787], [2.37, 8.049, 15.466], [8.46, 9.678, 20.178], [7.67, 7.716, 17.817], [7.028, 7.546, 14.84], [7.357, 4.25, 15.453], [9.098, 3.507, 10.667], [0.137, 0.037, 16.066]]}, "structure_after_r2SCAN": {"cell_angstrom": [10.5, 10.5, 29.0], "elements": "Si O O O O Si O Si O O O O O O O O Si O O O O Si Si O Si Si Si Si O O O O O O O O O Si O O O Si Si O O O Si O Si Si Si Si O O Si O O O O O O O Si Si O O Si Si O Si O O Hf O O O Hf O O Hf O Hf Hf Hf O O O Hf Hf Hf O O O O O O O O O O O Hf O Hf Hf O O O Hf Hf O Hf O Hf O O O O O Hf Hf O O O O O Hf O O O O Hf Hf O Hf O O O O O O O Hf Hf O Ho Lu Ho O Ho Lu O O Lu Ho O O O O O O O O Lu", "tags": "11111001100110100000000001110111011111111100100110011011011010110000000121211111112121121212121212212222112111111121222221222111221221112222122211111111111111111111", "positions_angstrom": [[1.582, 5.917, 18.25], [9.025, 6.128, 11.274], [8.557, 0.933, 10.92], [2.154, 6.247, 12.289], [4.021, 0.142, 10.205], [8.188, 0.898, 6.743], [1.486, 5.811, 5.094], [4.156, 0.546, 11.765], [2.47, 8.647, 11.657], [5.612, 6.841, 7.09], [10.018, 4.666, 8.353], [0.208, 1.961, 11.717], [1.788, 2.698, 17.063], [2.063, 1.444, 7.714], [8.83, 8.981, 10.228], [3.98, 1.221, 5.765], [5.26, 0.381, 6.336], [0.76, 6.857, 7.409], [5.217, 0.581, 7.936], [10.128, 4.132, 5.847], [8.543, 2.496, 7.069], [6.962, 6.324, 7.889], [1.515, 7.2, 6.003], [6.756, 0.891, 5.931], [4.861, 9.972, 9.044], [1.616, 5.046, 11.322], [1.582, 9.98, 11.477], [9.657, 2.064, 10.54], [9.312, 0.175, 5.768], [0.285, 4.557, 12.141], [4.275, 6.896, 10.773], [4.953, 4.371, 10.705], [3.102, 7.544, 6.217], [4.21, 7.394, 13.416], [5.152, 10.139, 12.553], [0.031, 2.987, 18.978], [6.267, 9.405, 9.657], [4.194, 3.611, 11.889], [1.454, 10.338, 9.918], [10.344, 1.719, 9.104], [6.421, 5.813, 9.325], [8.093, 3.267, 14.318], [1.259, 4.335, 5.807], [4.125, 8.691, 8.351], [1.482, 5.524, 9.783], [7.865, 5.227, 7.023], [2.407, 1.551, 6.083], [0.063, 9.765, 12.048], [3.382, 7.378, 12.052], [0.943, 5.465, 8.23], [9.067, 4.085, 7.102], [7.738, 9.146, 9.027], [7.386, 1.828, 14.261], [0.387, 9.993, 7.633], [9.02, 9.997, 11.483], [8.031, 9.511, 12.639], [1.448, 0.438, 5.388], [6.395, 6.17, 12.047], [8.284, 4.144, 12.938], [7.754, 7.709, 8.322], [2.531, 0.602, 12.242], [8.077, 10.421, 8.088], [5.566, 5.868, 10.693], [9.18, 4.612, 11.652], [0.643, 8.482, 5.45], [5.111, 9.277, 6.011], [0.287, 9.986, 6.01], [4.492, 8.036, 6.895], [2.027, 2.975, 5.35], [0.948, 0.635, 8.634], [1.867, 4.512, 7.31], [4.604, 2.078, 11.856], [7.873, 9.842, 22.086], [8.578, 4.229, 17.596], [3.992, 9.835, 23.572], [7.997, 6.311, 19.959], [8.779, 1.128, 19.26], [1.447, 1.061, 14.821], [9.39, 1.517, 17.196], [1.71, 1.743, 18.89], [4.185, 5.889, 15.681], [3.731, 8.06, 19.299], [0.038, 1.08, 23.183], [0.811, 9.189, 18.541], [6.758, 1.093, 21.803], [5.419, 3.413, 18.867], [1.861, 7.516, 18.129], [5.29, 1.088, 23.197], [3.119, 4.214, 16.091], [2.63, 6.326, 22.092], [2.469, 9.595, 19.862], [1.184, 9.828, 23.611], [1.557, 10.495, 17.307], [3.993, 6.33, 23.574], [5.34, 9.464, 19.617], [1.185, 6.325, 23.611], [0.295, 5.656, 19.17], [6.438, 6.342, 23.625], [1.188, 2.827, 23.61], [0.962, 5.377, 16.72], [4.043, 4.586, 21.609], [0.041, 8.079, 23.188], [4.039, 1.083, 21.611], [0.04, 4.578, 23.186], [5.174, 0.952, 19.525], [5.308, 6.613, 19.494], [3.996, 2.838, 23.566], [2.768, 6.29, 20.012], [-0.226, 3.396, 16.881], [8.373, 8.0, 15.935], [2.562, 3.723, 11.545], [3.986, 8.054, 15.481], [2.823, 2.946, 19.999], [9.135, 4.657, 19.524], [9.286, 1.092, 21.599], [6.794, 1.171, 18.344], [9.29, 8.087, 21.604], [4.043, 8.078, 21.614], [9.243, 9.842, 23.557], [5.289, 4.588, 23.199], [7.876, 6.342, 22.092], [2.974, 4.994, 18.019], [6.761, 8.09, 21.806], [6.438, 2.839, 23.619], [6.435, 9.839, 23.616], [8.349, 9.831, 15.319], [4.279, 4.824, 19.61], [9.976, 8.78, 17.094], [1.512, 1.078, 21.795], [9.244, 6.336, 23.565], [4.647, 9.997, 15.279], [7.874, 2.842, 22.088], [2.629, 9.829, 22.094], [3.734, 1.06, 18.282], [6.934, 8.005, 19.408], [0.155, 0.37, 19.422], [9.287, 4.59, 21.603], [1.516, 8.077, 21.802], [6.76, 4.595, 21.808], [1.512, 4.578, 21.797], [8.08, 2.876, 20.004], [9.246, 2.838, 23.559], [5.291, 8.085, 23.201], [2.628, 2.83, 22.088], [9.49, 7.003, 14.488], [5.731, 5.628, 14.157], [6.552, 10.358, 14.12], [1.024, 6.313, 14.596], [9.641, 3.148, 14.926], [6.552, 2.995, 17.115], [1.308, 2.52, 13.344], [4.219, 8.248, 17.415], [4.432, 4.198, 13.331], [3.242, 0.875, 16.132], [8.114, 7.358, 12.731], [4.457, 2.759, 16.074], [1.869, 4.216, 14.556], [2.082, 8.028, 15.182], [8.011, 9.795, 19.9], [7.317, 7.756, 17.565], [6.799, 7.604, 14.612], [7.11, 4.21, 15.23], [8.938, 3.509, 10.494], [-0.2, 0.125, 15.862]]}, "notes_on_the_results": {"known_limit": "Where our DFT code holds a lanthanide's 4f shell in the core, it uses pslibrary's PAW files with an added f projector. That projector was set by agreement with VASP, so a repeat in VASP isn't wholly independent. "}, "run_times": ["melt and quench of 2 cells with the learned potential PET-MAD, 64 runs (164 atoms): 3,390 to 8,119 s each on 4 vCPUs (AMD EPYC).", "r²SCAN relaxation in our DFT code, 128 runs (164 atoms): 139 to 1,400 s each on 16 vCPUs (AMD EPYC, Intel Xeon).", "HSE06 single point in our DFT code, 4 runs (164 atoms): 642 to 1,086 s each on 16 vCPUs (AMD EPYC, Intel Xeon)."]}